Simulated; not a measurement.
{"formula": "MgAg6Au5", "space_group": "C2/m", "property": "orbital make-up of the electronic states", "method": {"name": "r²SCAN, with Löwdin's projections of the states", "program": "our DFT code", "known_error": "In our tests on 61 crystals, our DFT code and VASP agreed within 0.05 eV on a centre and 1 point on a share nine times in ten, but another choice of orbitals often changes a share by 10 to 60% of itself, and typically moves a centre by 0.1 eV, or by 0.3 for an early metal's d and 0.7 for a metal's p."}, "notes": ["Our DFT code projects the states on free atoms' orbitals, made orthogonal by Löwdin's method, and our own script averages over energy, so counts and shares are approximate.", "A shell's centre is the mean energy of the middle 80% of its filled states, over all its element's atoms, and its marks are the means around their 10% and 90% points. Its count includes its share of the bonds, so a formally empty shell has one too.", "Energies are from the Fermi level, and states are counted down to −12 eV. A shell may have gaps between its marks, so its centre is a mean and needn't be a level. Weight in a distant band can pull a mark far out, and the centre too.", "Densities of states are of both spins, and are converged to about 5%, except beside narrow peaks and in dips. Those at the Fermi level are averaged over about 0.1 eV, so beside a steep edge they take in its tail.", "These states are calculated without spin–orbit coupling, which would split Au 5d."], "caution": "Some of these results are doubtful; see the notes after them.", "structure": {"cell": {"a": 9.734, "b": 8.668, "c": 5.017, "beta": 100.27}, "sites": [["Mg", "2a", 0, 0, 0], ["Ag", "4i", 0.2527, 0, 0.7511], ["Ag", "8j", 0.2486, 0.3336, 0.7503], ["Au", "2d", 0, 0.5, 0.5], ["Au", "4g", 0, 0.3272, 0], ["Au", "4h", 0, 0.1626, 0.5]], "relaxed_in": "r²SCAN", "starting_structure": "a calculated one from the Alexandria database"}, "values": {"filled_shells": {"Ag 4d": {"electrons_per_atom": 9.9, "centre_eV": -4.81, "lower_mark_eV": -6.3, "upper_mark_eV": -3.2}, "Au 5d": {"electrons_per_atom": 9.8, "centre_eV": -4.46, "lower_mark_eV": -6.3, "upper_mark_eV": -2.8}}, "states_at_the_fermi_level_per_eV_per_atom": 0.28, "mean_states_per_eV_per_atom_in_ranges_from_the_fermi_level": {"−1.5 to 0 eV": 0.25, "−0.3 to 0 eV": 0.27, "0 to 0.3 eV": 0.26, "0 to 1.5 eV": 0.26}, "shares_at_the_fermi_level_percent": {"Au 5d": 13, "Ag 4d": 7, "the rest": 80}, "states_at_the_fermi_level_per_eV_per_atom_of_its_element": {"Ag 4d": 0.04, "Au 5d": 0.087}}, "ground_state": {"method": "r²SCAN", "program": "our DFT code", "energy_above_hull_meV_per_atom": 36, "magnetic_order": "none"}, "notes_on_the_results": {"notes": ["Within 1.5 eV of the Fermi level the density of states, per eV and atom and averaged over about 0.1 eV, is highest (0.28) at −0.05 eV. Within 1.5 eV of the Fermi level it is lowest (0.24) at −0.45 eV.", "The rest of the states lies in shells that aren't named, such as most elements' outer s, or in no orbital, as between the atoms. At the Fermi level it is so large that the named shells are a poor description. Most metals' empty p shells aren't projected on, so their neighbours' counts and shares take in part of that weight."]}, "run_times": {"this_property": ["Our DFT code, r²SCAN single point with density of states (12 atoms, 252 k-points, 1,300-point k-mesh for the density of states): 57 s on 16 vCPUs (Intel Xeon)."]}}